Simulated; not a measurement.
{"series": "The residual resistivity of Al2Sc (C15) with defects, about 6 for each 100 of all the crystal's sites", "what_changes": "the defect", "about": "These values are gathered from the members' own records, and the series may have further members that aren't given here. A pair of members is compared in the methods that have both. The methods disagree on it if two put it in opposite orders, each by more than any stated margin, and it's otherwise too close to tell if one is within that margin. Signs are counted likewise. A percentage is null where the mean size is within the margin. Agreement between methods doesn't show that they're right.", "quantities": [{"quantity": "the residual resistivity, in µΩ·cm", "methods_and_checks": ["The Kubo–Greenwood formula on plane-wave DFT in VASP, with our own extrapolation from an added scattering rate η to none, in three random supercells of about 200 sites, with their atoms at rest after relaxations by a learned potential and then PBEsol. The cells' scatter leaves a value unsure by several per cent or more, in all the methods alike, so close members' order is unsure. We didn't calculate whether a crystal would hold so much disorder. We compared about 680 of our results with about 3 defects for each 100 sites, in PBEsol, with the dilute limit by another method and program, which they needn't match exactly. In hosts with ample carriers, about 530 defects with no spin gave a median of 0.99 times that limit, with four fifths between 0.78 and 1.22 times, and all between 0.3 and 2.5. Another 70 weak scatterers, whose limit is under 5 µΩ·cm, gave 0.8 to 2.3 times, and 34 that were run with spin 0.2 to 1.9. In semimetals and other hosts with few carriers, 46 gave 0.1 to 3.3 times. That leaves out the cases that we call unresolved and ten whose guests lay in another place, and no larger amount was compared. The functionals share these errors, so their spread is no bound on them. This method narrowly passed its lab check on crystals. r²SCAN (or PBEsol, for three with moments) was off by a factor of 1.32 on average, where our limit for passing is 1.35, against the measured residual resistivities of 21 crystals with 2 to 26% of vacancies or solutes. It gave 0.6 to 1.3 times the measured value, but 3.5 times for one nitride whose perfect crystal is unstable. It put in the right order all ten pairs that differ only in amount, and whose measured values differ by over 20%. None had interstitials or exchanged atoms, and none was of NiAl, TiN, Ru, Mo, Rh or Ir."], "members": [{"member": "Al on sites of Sc", "note": "The perfect crystal should give zero, but gives 6.3 µΩ·cm in PBEsol and 6.8 µΩ·cm in LDA, as the fit can take low transitions between a crystal's own bands for scattering. This value may be too high by about as much.", "r²SCAN": 64.9, "PBEsol": 69.1, "LDA": 71.9}, {"member": "Sc on sites of Al", "r²SCAN": 120.0, "PBEsol": 125.0, "LDA": 129.0}, {"member": "vacancies on sites of Al", "r²SCAN": 78.9, "PBEsol": 79.9, "LDA": 81.6}, {"member": "vacancies on sites of Sc", "r²SCAN": 91.8, "PBEsol": 92.9, "LDA": 94.7}], "agreement": {"margin": 2.0, "all methods": {"on_each_member's_sign": {"agree": 4, "disagree": 0}, "on_each_pair's_order": {"agree": 6, "disagree": 0}}, "PBEsol against r²SCAN": {"on_each_member's_sign": {"agree": 4, "disagree": 0}, "on_each_pair's_order": {"agree": 6, "disagree": 0}, "mean_difference": 2.82, "mean_absolute_difference_as_percent_of_the_mean_size": 3.2, "mean_absolute_difference_in_changes_between_members_as_percent_of_their_mean_size": 8.5}, "LDA against r²SCAN": {"on_each_member's_sign": {"agree": 4, "disagree": 0}, "on_each_pair's_order": {"agree": 6, "disagree": 0}, "mean_difference": 5.4, "mean_absolute_difference_as_percent_of_the_mean_size": 6.1, "mean_absolute_difference_in_changes_between_members_as_percent_of_their_mean_size": 12.9}}}]}